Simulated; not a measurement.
{"formula": "Cr2TiO8", "space_group": "C2/c", "property": "band gap under pressure", "method": {"name": "r²SCAN+rVV10, from cells of slightly less and more volume with the shape and atoms relaxed, at 0 K", "program": "dft", "known_error": "In our tests of r²SCAN on nine mostly stiff crystals without moments, the gap's dE/d ln V was on average 1.0 eV from the measured one and its dE/dP 7 meV per GPa, though a soft crystal's error per GPa can be many times that."}, "notes": ["Its molecules, chains or layers are only weakly bound to one another, so the modulus, and any slope per GPa, is rough.", "The remaining notes are on the crystal's structure and ground state.", "In a chromate or an alkali metal's vanadate, the gap in r²SCAN+rVV10 can be too wide, as four were by 15 to 23% in our tests."], "caution": "Some of these results are doubtful; see the notes after them.", "structure": {"cell": {"a": 13.243, "b": 6.523, "c": 9.57, "beta": 133.04}, "sites": [["Cr", "8f", 0.0881, 0.2486, 0.0346], ["Ti", "4e", 0, 1.02, 0.25], ["O", "8f", 0.0647, 0.2306, 0.6801], ["O", "8f", 0.0809, 0.2025, 0.2037], ["O", "8f", 0.1614, 0.056, 1.0136], ["O", "8f", 0.1547, 0.4627, 0.067]], "relaxed_in": "r²SCAN+rVV10", "starting_structure": "a calculated one from the Alexandria database"}, "values": {"gap_slope_with_pressure_meV_per_GPa": -11.9, "gap_slope_with_log_volume_eV": 0.14, "least_direct_gap_slope_with_log_volume_eV": 0.26, "hydrostatic_bulk_modulus_GPa": 12.1}, "ground_state": {"method": "r²SCAN+rVV10", "program": "dft", "energy_above_hull_meV_per_atom": 92, "band_gap_eV": 2.58, "magnetic_order": "none"}, "notes_on_the_results": {"notes": ["With 2% less and more volume (steps of 0.02 in ln V), and the shape and atoms relaxed, the pressure changes by +0.26 and −0.22 GPa, which is a bulk modulus of 12.1 GPa. Each 1% of volume changes a by 0.00%, b by 0.72% and c by 0.07%, and the angles too.", "The r²SCAN+rVV10 gap changes by −2 meV when squeezed and by +3 meV when stretched, so dE/d ln V is 0.14 eV and dE/dP is −11.9 meV per GPa.", "The least direct gap changes by −5 meV when squeezed and by +5 meV when stretched, so its dE/d ln V is 0.26 eV and its dE/dP is −21.4 meV per GPa.", "A slope of under 1 eV in the volume is within the method's error, so even its sign is unsure."]}, "run_times": {"this_property": ["r²SCAN+rVV10 relaxation in a fixed cell, 7 runs (22 atoms, 144 k-points): from 14 s (1 step) to 43 s (6 steps) on 16 vCPUs (AMD EPYC), summing to 3.4 min.", "r²SCAN+rVV10 single point with band energies, 3 runs (22 atoms): from 11 s (32 k-points, bands at 58 k-points) to 12 s (36 k-points, bands at 47 k-points) on 16 vCPUs (AMD EPYC), summing to 34 s.", "Together these used 63 vCPU-minutes."]}}